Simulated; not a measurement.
{"series": "Loss of X from FeX3 as a radical, in the gas", "what_changes": "the ligand X", "about": "These values are gathered from the members' own records, and the series may have further members that aren't given here. A pair of members is compared in the methods that have both. The methods disagree on it if two put it in opposite orders, each by more than any stated margin, and it's otherwise too close to tell if one is within that margin. Signs are counted likewise. A percentage is null where the mean size is within the margin. Agreement between methods doesn't show that they're right.", "quantities": [{"quantity": "the reaction's enthalpy at 298 K, in kJ/mol", "methods_and_checks": ["Single points, in Gaussian bases, on PBE0-D3(BJ) structures, with shared vibrational and spin–orbit terms. CCSD(T) is in a triple-zeta basis, with MP2's correction to quadruple zeta. A member may never have been made. The check that follows covers only the members that are marked as within it. On 30 measured transition metals' bond enthalpies (nearly all to F, Cl or methyl, and none of them to Zr or Hf), ωB97M-V is off by a mean of 18 kJ/mol (4.8%), and passes the marks that were set beforehand."], "members": [{"member": "FeF3 (X = F)", "note": "It's within the check. ωB97M-V's reaction energy is 30 kJ/mol below CCSD(T)'s 364 (both electronic), so the main value is unsure.", "ωB97M-V": 326.7, "PBE0-D3(BJ)": 333.3, "r²SCAN-D4": 380.4, "ωB97M(2)": 328.7, "CCSD(T)": 356.4}, {"member": "FeCl3 (X = Cl)", "note": "It's within the check. ωB97M-V's reaction energy is 29 kJ/mol below CCSD(T)'s 247 (both electronic), so the main value is unsure. CCSD(T) is unsure for FeCl3, whose T1 diagnostic is 0.046.", "ωB97M-V": 210.0, "PBE0-D3(BJ)": 232.8, "r²SCAN-D4": 285.4, "ωB97M(2)": 226.5, "CCSD(T)": 239.4}, {"member": "FeI3 (X = I)", "note": "It's within the check. ωB97M-V's reaction energy is 60 kJ/mol below CCSD(T)'s 173 (both electronic), so the main value is unsure. CCSD(T) is unsure for FeI3, whose T1 diagnostic is 0.051.", "ωB97M-V": 85.8, "PBE0-D3(BJ)": 132.0, "r²SCAN-D4": 186.1, "ωB97M(2)": 143.9, "CCSD(T)": 146.0}, {"member": "Fe(OAc)3 (X = OAc, acetato)", "note": "ωB97M-V's reaction energy is 40 kJ/mol below CCSD(T)'s 328 (both electronic), so the main value is unsure. The DFT code warned of Fe(OAc)2 in CCSD(T) (other roots), so that method's value is less sure. The DFT code warned of OAc in CCSD(T) (other roots, reference not lowest), so that method's value is less sure.", "ωB97M-V": 276.6, "PBE0-D3(BJ)": 267.9, "r²SCAN-D4": 305.3, "ωB97M(2)": 279.3, "CCSD(T)": 316.8}, {"member": "Fe(acac)3 (X = acac, acetylacetonato)", "note": "The methods disagree on the spin of Fe(acac)3: the doublet is lower in ωB97M(2). Every value is for the sextet. ", "ωB97M-V": 201.7, "PBE0-D3(BJ)": 200.1, "r²SCAN-D4": 233.1, "ωB97M(2)": 206.5}, {"member": "Fe(tfac)3 (X = tfac, trifluoroacetylacetonato)", "note": "The methods disagree on the spin of Fe(tfac)3: the doublet is lower in ωB97M(2). Every value is for the sextet. ", "ωB97M-V": 210.8, "PBE0-D3(BJ)": 207.9, "r²SCAN-D4": 241.3, "ωB97M(2)": 215.8}, {"member": "Fe(hfac)3 (X = hfac, hexafluoroacetylacetonato)", "note": "The methods disagree on the spin of Fe(hfac)3: the doublet is lower in ωB97M(2). Every value is for the sextet. ", "ωB97M-V": 216.1, "PBE0-D3(BJ)": 215.3, "r²SCAN-D4": 246.0, "ωB97M(2)": 221.0}, {"member": "Fe(thd)3 (X = thd, 2,2,6,6-tetramethyl-3,5-heptanedionato)", "note": "The methods disagree on the spin of Fe(thd)3: the doublet is lower in ωB97M(2). Every value is for the sextet. ", "ωB97M-V": 243.4, "PBE0-D3(BJ)": 236.0, "r²SCAN-D4": 265.2, "ωB97M(2)": 245.7}, {"member": "Fe(acnac)3 (X = acnac, 4-methylamino-3-penten-2-onato)", "note": "Without the double hybrid the functionals' values of the reaction energy still span 75 kJ/mol, and no CCSD(T) decides between them. The methods disagree on the spin of Fe(acnac)3: the sextet is lower in PBE0-D3(BJ). Every value is for the doublet. Its own record has more doubts.", "ωB97M-V": 188.0, "PBE0-D3(BJ)": 145.5, "r²SCAN-D4": 220.0, "ωB97M(2)": 262.0}, {"member": "Fe(nacnac)3 (X = nacnac, N,N'-dimethyl-2,4-pentanediiminato)", "note": "Without the double hybrid the functionals' values of the reaction energy still span 63 kJ/mol, and no CCSD(T) decides between them. The methods disagree on the spin of Fe(nacnac)3: the sextet is lower in PBE0-D3(BJ). Every value is for the doublet. The methods disagree on the spin of Fe(nacnac)2: the triplet is lower in ωB97M(2). Every value is for the quintet. Its own record has more doubts.", "ωB97M-V": 159.8, "PBE0-D3(BJ)": 111.4, "r²SCAN-D4": 174.7, "ωB97M(2)": 244.8}, {"member": "Fe(Me-amd)3 (X = Me-amd, N,N'-dimethylacetamidinato)", "note": "The methods disagree on the spin of Fe(Me-amd)3: the doublet is lower in r²SCAN-D4 and ωB97M(2). Every value is for the sextet. The methods disagree on the spin of Fe(Me-amd)2: the triplet is lower in ωB97M(2). Every value is for the quintet.", "ωB97M-V": 171.7, "PBE0-D3(BJ)": 176.7, "r²SCAN-D4": 209.7, "ωB97M(2)": 180.5}, {"member": "Fe(iPr-fmd)3 (X = iPr-fmd, N,N'-diisopropylformamidinato)", "note": "The methods disagree on the spin of Fe(iPr-fmd)3: the doublet is lower in ωB97M(2). Every value is for the sextet.", "ωB97M-V": 183.3, "PBE0-D3(BJ)": 178.5, "r²SCAN-D4": 209.2, "ωB97M(2)": 187.7}, {"member": "Fe(iPr-amd)3 (X = iPr-amd, N,N'-diisopropylacetamidinato)", "note": "The methods disagree on the spin of Fe(iPr-amd)3: the doublet is lower in ωB97M(2). Every value is for the sextet.", "ωB97M-V": 183.3, "PBE0-D3(BJ)": 172.3, "r²SCAN-D4": 200.6, "ωB97M(2)": 183.6}, {"member": "Fe(guan)3 (X = guan, N,N'-diisopropyl-2-dimethylamidoguanidinato)", "note": "The methods disagree on the spin of Fe(guan)3: the doublet is lower in ωB97M(2). Every value is for the sextet.", "ωB97M-V": 170.6, "PBE0-D3(BJ)": 158.9, "r²SCAN-D4": 178.2, "ωB97M(2)": 168.3}, {"member": "Fe(triaz)3 (X = triaz, 1,3-diisopropyltriazenido)", "note": "Without the double hybrid the functionals' values of the reaction energy still span 72 kJ/mol, and no CCSD(T) decides between them. The methods disagree on the spin of Fe(triaz)3: the sextet is lower in PBE0-D3(BJ). Every value is for the doublet. Its own record has more doubts.", "ωB97M-V": 190.2, "PBE0-D3(BJ)": 157.2, "r²SCAN-D4": 229.1, "ωB97M(2)": 272.0}, {"member": "Fe(dmae)3 (X = dmae, 2-dimethylaminoethoxo)", "note": "The methods disagree on the spin of Fe(dmae)2: the triplet is lower in ωB97M(2). Every value is for the quintet.", "ωB97M-V": 255.1, "PBE0-D3(BJ)": 244.6, "r²SCAN-D4": 264.7, "ωB97M(2)": 264.5}, {"member": "Fe(dmap)3 (X = dmap, 1-dimethylamino-2-propoxo)", "note": "The methods disagree on the spin of Fe(dmap)2: the triplet is lower in ωB97M(2). Every value is for the quintet.", "ωB97M-V": 256.4, "PBE0-D3(BJ)": 245.2, "r²SCAN-D4": 264.5, "ωB97M(2)": 265.3}, {"member": "Fe(dmamp)3 (X = dmamp, 1-dimethylamino-2-methyl-2-propoxo)", "note": "The methods disagree on the spin of Fe(dmamp)2: the triplet is lower in ωB97M(2). Every value is for the quintet.", "ωB97M-V": 256.0, "PBE0-D3(BJ)": 243.7, "r²SCAN-D4": 261.4, "ωB97M(2)": 264.2}, {"member": "Fe(mmp)3 (X = mmp, 1-methoxy-2-methyl-2-propoxo)", "ωB97M-V": 257.4, "PBE0-D3(BJ)": 251.0, "r²SCAN-D4": 279.6, "ωB97M(2)": 267.9}, {"member": "Fe(dmp)3 (X = dmp, 3-dimethylaminopropyl)", "note": "The methods disagree on the spin of Fe(dmp)3: the doublet is lower in ωB97M(2). Every value is for the quartet. The methods disagree on the spin of Fe(dmp)2: the triplet is lower in ωB97M(2). Every value is for the quintet.", "ωB97M-V": 138.4, "PBE0-D3(BJ)": 133.4, "r²SCAN-D4": 156.2, "ωB97M(2)": 156.4}], "agreement": {"margin": 4.0, "all methods": {"on_each_member's_sign": {"agree": 20, "disagree": 0}, "on_each_pair's_order": {"agree": 131, "disagree": 40, "too_close_to_tell": 19}}, "PBE0-D3(BJ) against ωB97M-V": {"on_each_member's_sign": {"agree": 20, "disagree": 0}, "on_each_pair's_order": {"agree": 165, "disagree": 11, "too_close_to_tell": 14}, "mean_difference": -6.88, "mean_absolute_difference_as_percent_of_the_mean_size": 7.1, "mean_absolute_difference_in_changes_between_members_as_percent_of_their_mean_size": 34.4}, "r²SCAN-D4 against ωB97M-V": {"on_each_member's_sign": {"agree": 20, "disagree": 0}, "on_each_pair's_order": {"agree": 164, "disagree": 10, "too_close_to_tell": 16}, "mean_difference": 30.5, "mean_absolute_difference_as_percent_of_the_mean_size": 14.6, "mean_absolute_difference_in_changes_between_members_as_percent_of_their_mean_size": 39.0}, "ωB97M(2) against ωB97M-V": {"on_each_member's_sign": {"agree": 20, "disagree": 0}, "on_each_pair's_order": {"agree": 152, "disagree": 23, "too_close_to_tell": 15}, "mean_difference": 20.2, "mean_absolute_difference_as_percent_of_the_mean_size": 9.8, "mean_absolute_difference_in_changes_between_members_as_percent_of_their_mean_size": 44.4}, "CCSD(T) against ωB97M-V": {"on_each_member's_sign": {"agree": 4, "disagree": 0}, "on_each_pair's_order": {"agree": 6, "disagree": 0}, "mean_difference": 39.9, "mean_absolute_difference_as_percent_of_the_mean_size": 17.7, "mean_absolute_difference_in_changes_between_members_as_percent_of_their_mean_size": 13.0}}}, {"quantity": "the length of the bond that breaks, in Å", "methods_and_checks": ["Relaxed in PBE0-D3(BJ), in the DFT code. On 33 measured gas-phase bond lengths, PBE0-D3(BJ) is off by a mean of 0.009 Å (0.5%), and passes the marks that were set beforehand."], "members": [{"member": "FeF3 (X = F)", "PBE0-D3(BJ)": 1.749}, {"member": "FeCl3 (X = Cl)", "PBE0-D3(BJ)": 2.123}, {"member": "FeI3 (X = I)", "PBE0-D3(BJ)": 2.462}]}]}